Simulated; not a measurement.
{"title": "Infrared bands before and after a step. Cl* + H* → HCl(g), at the two atoms of one dimer (Si–Cl and Si–H) on Si(001)-2×1", "sort": "recombinative desorption", "process": "epitaxy on Si from the vapour, or its doping, pretreatment or contamination", "equation": "Cl* + H* → HCl(g)", "surface": "Si(001)-2×1: rows of dimers, eight to a cell. It is clean but for the reacting site. The site is the two atoms of one dimer (Si and Si), of which the first bears Cl and the second H. In the equation, * marks a group on the surface.", "series": [{"series": "recombinative desorption, as the reaction changes (crystal: Si; face: (001)-2×1; cover of the other sites: none; site: the two atoms of one dimer)", "what_changes": "the reaction", "here": "Cl* + H* → HCl(g), at the two atoms of one dimer (Si–Cl and Si–H)"}, {"series": "recombinative desorption, as the crystal changes (reaction: Cl* + H* → HCl(g); face: (001)-2×1; cover of the other sites: none; site: the two atoms of one dimer)", "what_changes": "the crystal", "here": "Si, at the two atoms of one dimer (Si–Cl and Si–H)"}, {"series": "recombinative desorption, as the crystal changes (reaction: Cl* + H* → HCl(g); face: (001)-2×1; cover of the other sites: none; strain: that of growth on Si; at the two atoms of one dimer (Si–Cl and Si–H))", "what_changes": "the crystal", "here": "Si"}, {"series": "recombinative desorption, as the face changes (reaction: Cl* + H* → HCl(g); crystal: Si; cover of the other sites: none)", "what_changes": "the face", "here": "(001)-2×1, at the two atoms of one dimer (Si–Cl and Si–H)"}, {"series": "recombinative desorption, as the cover of the other sites changes (reaction: Cl* + H* → HCl(g); crystal: Si; face: (001)-2×1; at the two atoms of one dimer (Si–Cl and Si–H))", "what_changes": "the cover of the other sites", "here": "none"}, {"series": "recombinative desorption, as the site changes (reaction: Cl* + H* → HCl(g); crystal: Si; face: (001)-2×1; cover of the other sites: none)", "what_changes": "the site", "here": "at the two atoms of one dimer (Si–Cl and Si–H)"}, {"series": "recombinative desorption, as the site's atoms change (reaction: Cl* + H* → HCl(g); crystal: Si; face: (001)-2×1; cover of the other sites: none; site: the two atoms of one dimer)", "what_changes": "the site's atoms", "here": "at the two atoms of one dimer (Si–Cl and Si–H)"}, {"series": "recombinative desorption, as the strain changes (reaction: Cl* + H* → HCl(g); crystal: Si; face: (001)-2×1; cover of the other sites: none; at the two atoms of one dimer (Si–Cl and Si–H))", "what_changes": "the strain", "here": "none"}, {"series": "recombinative desorption, as the top layers change (reaction: Cl* + H* → HCl(g); crystal: Si; face: (001)-2×1; cover of the other sites: none; site: the two atoms of one dimer)", "what_changes": "the top layers", "here": "the crystal's own, at the two atoms of one dimer (Si–Cl and Si–H)"}, {"series": "recombinative desorption, as a guest atom changes (reaction: Cl* + H* → HCl(g); crystal: Si; face: (001)-2×1; cover of the other sites: none; at the two atoms of one dimer (Si–Cl and Si–H))", "what_changes": "a guest atom", "here": "none"}], "method": {"structures": "The slab has 7 atomic layers, and was built at the bulk's r²SCAN+rVV10 lattice constants. Its lowest two layers are held, as is the underside's ending of H. The top's reconstruction and cover were chosen, and weren't tested against others. A learned potential (or in a few steps a rule) proposed the step's product, and r²SCAN+rVV10 in our DFT code relaxed it and the surface before the step. Lower forms may exist. The periodic cell is 15.37 by 15.37 Å at 90°, with about 10 Å of vacuum along z. For this record each method relaxed all but the 64 held atoms again, in that same cell, by our quasi-Newton optimiser on VASP's forces, to 0.015 eV/Å unless a doubt says otherwise.", "dft": "Plane-wave PAW DFT in VASP 6.6.1, with a cutoff of 520 eV, the single k-point (0.25, 0.25), Gaussian smearing of 0.02 eV, a dipole correction, and no spin unless a note says so. A value is r²SCAN+rVV10's unless it names another method.", "vibrations": "Each method's force constants are from central differences of its forces, at ±0.03 Å, or ±0.015 Å for an H on C, N, O, F or another H. Only the atoms whose positions are listed move: the added and the reacting groups, some other groups whose bond to H the step stretches, shortens or turns, and some of the atoms that hold them. The others are held in place, and atoms that a translation of the slab relates share their constants.", "bands": "A band gathers nearby modes with one assignment, and gives their summed intensity and their mean wavenumber, weighted by the intensities of r²SCAN+rVV10's modes. Another method's modes, and those with every moving H replaced by D, are matched by overlap, and left out where that is poor. Modes under 300 cm⁻¹ aren't given, nor the slab's own, nor most that are dark because like groups move out of phase. A band's coupling is the kinetic energy that the held neighbours would have as free masses, as a share of its own. It's stated from 4%, where the band is less sure, and the band is left out from 8%, or from 30% for a ligand's own motion. Some that are given still lie among the slab's own phonons, and would mix with them.", "assignments": "Our code makes the assignments, by each bond's share of the potential energy and the bends' kinetic energies. Shares are rough for bends, and for bonds in a ring or a bridge, so a name with a share under half is unsure too. “On” lists a group's bonded neighbours, and a dash says nothing of a bond's order. A force constant is the Cartesian one between the bond's two atoms, along the bond, and not a valence one.", "intensities": "An intensity is the usual double-harmonic one, per mole of cells, for only the named directions of the field. The normal one is from the slope of the whole cell's dipole, so it includes the slab's screening, and is that for a field in the vacuum. That slope is found from the forces in fields of ±0.1 V/Å. The in-plane one sums both directions, from PBEsol's Born charges by perturbation theory, with no dipole correction. These are rough on so few k-points, and what their sum misses zero by is taken off the slab's own heavy atoms. ", "anharmonicity": "“With anharmonicity” is an estimate for stretches of H, which takes each bond as a Morse oscillator whose exponent is from DFT's forces at ±0.06 Å, with one exponent for all of a carbon's H. It's rough for hydrogen-bonded groups."}, "known_errors": ["Against 31 measured bands of groups on semiconductors, r²SCAN+rVV10's wavenumbers (with anharmonicity for stretches of H, and otherwise harmonic) are a median 0.6% off, or 12 cm⁻¹, with 12 too high. 30 are within 6%, and the worst is 7% off. Of 23 differences of 20 cm⁻¹ or more between like bands, 23 have the right sign, and their median error is 30%. That passed our marks, which were a median of 2.5%, nine in ten within 6%, four signs in five, and differences to 50%.", "Intensities weren't checked on surfaces. In 21 measured bands of 8 small gases, r²SCAN+rVV10's are a median 18% off, and lie between 0.7 and 1.6 times the measured ones, which are themselves unsure by 10 to 20%.", "On 10 structures, letting one more shell of atoms move moved the bands above 1200 cm⁻¹ by a median of under 0.1% (at most 0.9%), and moved or split the lower ones by a median 0.7% (at most 7.4%). The former's intensities of over 10 km/mol changed by a median of under 1% (at most 87%).", "On 10 structures, a cutoff of 800 eV with finer grids (or on a metal a finer k-mesh and semicore shells) moved the bands above 1200 cm⁻¹ by a median 0.4% (at most 0.9%), and moved or split the lower ones by a median 0.2% (at most 2.1%). The former's intensities of over 10 km/mol changed by a median 3% (at most 25%).", "Wavenumbers are unscaled, and are for this one structure at rest, with its periodic images moving in phase. Overtones, Fermi resonances, line widths, temperature, other conformers and sites, and coupling to groups that are held are all left out."], "before_the_step": {"moving_atoms": "Si₂HCl", "modes_given": "4 of 12", "bands": [{"assignment": "Si–H stretch of SiH on three Si", "at": "Si12", "modes": 1, "harmonic_per_cm": {"r²SCAN+rVV10": 2173, "rev-vdW-DF2": 2096, "PBEsol": 2107}, "with_anharmonicity_per_cm": 2093, "harmonic_with_D_per_cm": 1563, "normal_intensity_km_per_mol": {"r²SCAN+rVV10": 12, "rev-vdW-DF2": 12, "PBEsol": 9.3}, "in_plane_intensity_km_per_mol": {"PBEsol": 18}, "bond_Å": {"r²SCAN+rVV10": 1.49, "rev-vdW-DF2": 1.503, "PBEsol": 1.504}, "force_constant_eV_per_Å2": 16.4}, {"assignment": "bend of SiH on three Si", "at": "Si12", "modes": 2, "harmonic_per_cm": {"r²SCAN+rVV10": 620, "rev-vdW-DF2": 593, "PBEsol": 586}, "range_per_cm": [608, 621], "harmonic_with_D_per_cm": 456, "normal_intensity_km_per_mol": {"r²SCAN+rVV10": 0.7, "rev-vdW-DF2": 0.5, "PBEsol": 1.3}, "in_plane_intensity_km_per_mol": {"PBEsol": 770}}, {"assignment": "Si–Cl stretch of Cl on Si", "at": "Cl146", "modes": 1, "harmonic_per_cm": {"r²SCAN+rVV10": 522, "rev-vdW-DF2": 496, "PBEsol": 509}, "harmonic_with_D_per_cm": 534, "normal_intensity_km_per_mol": {"r²SCAN+rVV10": 23, "rev-vdW-DF2": 21, "PBEsol": 21}, "in_plane_intensity_km_per_mol": {"PBEsol": 57}, "bond_Å": {"r²SCAN+rVV10": 2.076, "rev-vdW-DF2": 2.098, "PBEsol": 2.084}, "force_constant_eV_per_Å2": 13.6}], "agreement": "rev-vdW-DF2's wavenumbers lie a mean 4.3% below r²SCAN+rVV10's, and it agrees on the order of 1 of 1 pair of bands 20 to 200 cm⁻¹ apart. PBEsol's wavenumbers lie a mean 3.7% below r²SCAN+rVV10's, and it agrees on the order of 1 of 1 pair of bands 20 to 200 cm⁻¹ apart.", "positions_Å": "Si11 8.34 7.69 13.69; Si12 10.75 7.69 13.75; H145 11.29 7.69 15.14; Cl146 7.60 7.69 15.63"}, "difference_spectrum": {"about": "r²SCAN+rVV10's harmonic spectrum of the moving groups alone, after the step less before, for a field along the normal, with Gaussian lines 20 cm⁻¹ wide at half height. These are its largest peaks above 950 cm⁻¹ that come from the bands given, each as the km/mol of one line of the same height. A band that only shifts makes a loss beside a gain, though one of the two can be too low or too weak to be listed. Gases aren't included. Nor are any groups that were held, whose intensities can change by as much or more, as an adsorbate screens or turns them.", "peaks": [{"per_cm": 2173, "loss": 12, "mostly": "Si–H stretch of SiH on three Si"}]}, "notes": ["No bands were calculated after the step, where the reacting site has only bare atoms."], "run_times": ["r²SCAN+rVV10 relaxation in VASP, after a rough warm-up in PBEsol (146 atoms): 1,053 s on 32 vCPUs (AMD EPYC).", "r²SCAN+rVV10 force constants and dipole derivatives by finite differences in VASP, after a rough warm-up in PBEsol (146 atoms): 6,188 s on 32 vCPUs (Intel Xeon).", "r²SCAN+rVV10 forces in two fields along the normal in VASP, after a rough warm-up in PBEsol (146 atoms): 824 s on 32 vCPUs (AMD EPYC).", "rev-vdW-DF2 relaxation in VASP, after a rough warm-up in PBEsol (146 atoms): 1,806 s on 16 vCPUs (AMD EPYC).", "rev-vdW-DF2 force constants and dipole derivatives by finite differences in VASP, after a rough warm-up in PBEsol (146 atoms): 8,633 s on 16 vCPUs (AMD EPYC).", "rev-vdW-DF2 forces in two fields along the normal in VASP, after a rough warm-up in PBEsol (146 atoms): 1,094 s on 16 vCPUs (Intel Xeon).", "PBEsol relaxation in VASP, after a rough warm-up in PBEsol (146 atoms): 1,109 s on 16 vCPUs (AMD EPYC).", "PBEsol force constants and dipole derivatives by finite differences in VASP, after a rough warm-up in PBEsol (146 atoms): 4,754 s on 16 vCPUs (AMD EPYC).", "PBEsol Born charges by perturbation theory in VASP, after a rough warm-up in PBEsol (146 atoms): 3,971 s on 16 vCPUs (AMD EPYC).", "PBEsol forces in two fields along the normal in VASP, after a rough warm-up in PBEsol (146 atoms): 665 s on 16 vCPUs (AMD EPYC)."]}